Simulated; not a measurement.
{"formula": "V2AlC", "space_group": "R3m", "property": "electron–phonon coupling and superconductivity", "method": {"name": "Harmonic phonons and their coupling to the electrons by linear response in r²SCAN, without spin–orbit coupling, and then the isotropic Eliashberg equations, with an assumed μ* of 0.13, the conventional value (arXiv:cond-mat/9604124), which we take at the phonons' root mean square energy", "program": "dft", "known_error": "In our tests on 39 superconductors it gave 0.3 to 5.5 times the measured transition temperature, and typically 1.3 times, on 20 its λ was typically 1.5 times the value inferred from experiment, and a few metals that hardly superconduct, or don't, got transitions of up to 12 K."}, "notes": ["The mesh of phonons stands for a supercell 12 Å wide. The electrons' smearing of 0.4 eV, with which the phonons were calculated, can hide a weak charge-density wave. For the sums over the Fermi surface, the phonons and their coupling were interpolated onto a much denser mesh.", "In our test, V and two compounds of Ni got three to five times their measured transitions, and other crystals that are rich in V, Cr or Ni may too.", "Our own script gets the gap at 0 K, which is Δ and not 2Δ, from the isotropic transition by Mitrović's fit, the coherence length from that gap, and the penetration depth from λ and the plasma energy, as means over directions for a crystal without defects."], "caution": "Some of these results are doubtful; see the notes after them.", "structure": {"cell": {"a": 2.881, "c": 19.746}, "sites": [["V", "3a", 0, 0, 0], ["V", "3a", 0, 0, 0.2194], ["Al", "3a", 0, 0, 0.4424], ["C", "3a", 0, 0, 0.6099]], "relaxed_in": "r²SCAN", "starting_structure": "a calculated one from the Alexandria database"}, "values": {"electron_phonon_coupling_lambda": 0.39, "lambda_by_the_element_that_moves": {"V": 0.24, "Al": 0.1, "C": 0.05}, "three_lowest_branches_share_of_lambda_percent": 35, "most_strongly_coupled_share_of_the_zone_that_gives_half_of_lambda_percent": 30, "superconducting_temperature_K": 0.5, "superconducting_temperature_at_other_mu_star_K": {"0.10": 1.2, "0.16": 0.15}, "superconducting_temperature_anisotropic_K": 0.48, "superconducting_temperature_by_mcmillans_formula_K": 0.58, "superconducting_temperature_by_allen_and_dynes_formula_K": 0.58, "superconducting_gap_meV": 0.075, "london_penetration_depth_nm": 56, "coherence_length_nm": 680, "sommerfeld_coefficient_with_phonon_enhancement_mJ_per_K2_per_mol_of_formula_units": 9.0, "states_of_both_spins_at_fermi_level_per_eV_per_atom": 0.68, "plasma_energy_eV": 4.2, "root_mean_square_fermi_speed_1e6_m_per_s": 0.34, "coupling_weighted_logarithmic_mean_phonon_energy_meV": 32, "coupling_weighted_root_mean_square_phonon_energy_meV": 42, "lambda_times_mean_square_phonon_energy_meV2": 680, "phonon_energy_below_which_half_of_lambda_lies_meV": 32, "highest_phonon_energy_meV": 90}, "measured": ["Measured on V2AlC (MAX phase, P63/mmc): Sommerfeld coefficient 2.27 mJ/(K²·mol of atoms) (low-temperature heat capacity)."], "ground_state": {"method": "r²SCAN", "program": "dft", "energy_above_hull_meV_per_atom": 16, "magnetic_order": "none"}, "notes_on_the_results": {"notes": ["The density of states is averaged over much less than 0.1 eV, and a mean over that range differs from it.", "The anisotropic transition temperature is from equations that let the gap vary over the Fermi surface, and follow the density of states away from the Fermi level. At a quarter of that temperature, the middle 90% of the states at the Fermi level have gaps of 0.062 to 0.088 meV, a spread of 36% of their mean. With a transition under 1 K, that spread is unsure, and isn't among the values.", "With an eighth of the points on the mesh for the Fermi surface, λ comes out 6% lower, and the transition 0.2 K lower. The density of states on the mesh for the Fermi surface is 9% above the converged one, so λ is probably about as much too high. The figure that is given for the states at the Fermi level is the converged one, and not the mesh's. There were 2 runs, in which the phonons' mesh, the k-points and the Fermi surface's mesh stood for supercells of the following widths. At 12, 35 and 104 Å, the Fermi surface wasn't well resolved, and λ was 0.38. The run at 12, 35 and 138 Å gave this result. The phonons' own mesh wasn't refined.", "The Fermi level lies on a narrow peak, where the density of states is 33% above its mean over about 0.2 eV either way. The smeared phonons don't feel that peak, and scattering would wash it out, so λ may be too high. Spin fluctuations are left out, and if they are strong here they would lower the transition, or remove it.", "The remaining notes are on the crystal's structure and ground state.", "The crystal lies 16 meV per atom above another structure of this formula, one from the Materials Project in space group P6_3/mmc."]}, "run_times": {"this_property": ["r²SCAN single point (4 atoms, 256 k-points): 6 s on 4 vCPUs (AMD EPYC).", "r²SCAN relaxation (4 atoms, 1,024 k-points, 4 steps): 10 s on 4 vCPUs (AMD EPYC).", "r²SCAN relaxation (4 atoms, 5,488 k-points, 4 steps): 13 s on 16 vCPUs (AMD EPYC).", "r²SCAN DFPT electron–phonon coupling with its ground state, Boltzmann resistivity and Eliashberg equations (4 atoms, 864 k-points, 32-point q-mesh, 23,328-point fine k- and q-mesh): 79 min on 16 vCPUs (AMD EPYC).", "r²SCAN DFPT electron–phonon coupling with its ground state, Boltzmann resistivity and Eliashberg equations (4 atoms, 864 k-points, 32-point q-mesh, 55,296-point fine k- and q-mesh): 50 min on 60 vCPUs (Intel Xeon).", "Together these used 71 vCPU-hours."]}}